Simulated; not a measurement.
{"formula": "Y4AuTe3", "space_group": "Cmmm", "property": "surface energy and work function", "of": {"face": "(0 1 0)", "terminations": ["Y, with 2 Te at 0.15 Å beneath it as cut", "Y2AuTe, with Y at 2.91 Å beneath it as cut"]}, "method": {"name": "r²SCAN+rVV10 on a slab", "program": "dft", "known_error": "In our r²SCAN tests, work functions were 0.2 eV too low on average and up to 0.7 (37 faces of 16 crystals), and five elements' mean surface energies within 21% of measurement; compounds' are untested."}, "notes": ["The surface stress is rough: in our test on one face of a metal, it went from 0.8 to 1.9 N/m with the mesh and the thickness.", "The cut breaks 8.1 Y–Te (3.07 to 3.22 Å) and 2.7 Y–Au (2.91 Å) bonds per nm², for the two new faces together.", "The slab's two sides differ, so its energy and stress are their means, and any pair of numbers is in the order of the terminations.", "The slab is bare and stoichiometric. A learned potential (PET-OMat) chose its cut and starting positions, from which r²SCAN+rVV10 relaxed it, with its middle held. A reconstruction may have been missed, and no other thickness was tried.", "The values leave out spin–orbit coupling."], "structure": {"cell": {"a": 8.877, "b": 12.253, "c": 4.186}, "sites": [["Y", "4g", 0.2737, 0, 0], ["Y", "4j", 0, 0.2627, 0.5], ["Au", "2c", 0.5, 0, 0.5], ["Te", "2d", 0, 0, 0.5], ["Te", "4e", 0.25, 0.25, 0]], "relaxed_in": "r²SCAN+rVV10", "starting_structure": "a calculated one from the Alexandria database", "slab": {"atoms": 24, "thickness_A": 18.4, "surface_cell": {"a": 4.19, "b": 8.88, "gamma": 90.0}}}, "values": {"mean_surface_energy_J_per_m2": 0.75, "work_function_eV": [3.07, 3.62], "mean_tensile_surface_stress_averaged_over_directions_N_per_m": 1.2, "outer_atoms_move_out_from_slab_middle_A": [{"Y": -0.39}, {"Au": -0.11, "Y": -0.06, "Te": 0.04}]}, "ground_state": {"method": "r²SCAN+rVV10", "program": "dft", "energy_above_hull_meV_per_atom": 31, "magnetic_order": "none"}, "run_times": {"this_property": ["The learned potential PET-OMat, first guess at the structure, which DFT may not use (8 atoms): 6 s on 4 vCPUs (AMD EPYC).", "The learned potential PET-OMat, screening and relaxations of candidate slabs, 3 runs (at most 112 atoms): from 44 s (1 face) to 2.8 min (13 faces) on 16 vCPUs (AMD EPYC), summing to 4.3 min.", "r²SCAN+rVV10 relaxation in a fixed cell (32 atoms, 25 k-points, cell with vacuum, 5 steps): 53 s on 16 vCPUs (Intel Xeon).", "r²SCAN+rVV10 relaxation in a fixed cell (24 atoms, 45 k-points, cell with vacuum, 4 steps): 3.3 min on 4 vCPUs (Intel Xeon Platinum 8375C).", "r²SCAN+rVV10 single point (32 atoms, 49 k-points, cell with vacuum): 4 s on one H100 GPU.", "r²SCAN+rVV10 single point (8 atoms, 1,078 k-points): 61 s on 4 vCPUs (Intel Xeon 6975P-C).", "r²SCAN+rVV10 single point, 2 runs: 13 s (8 atoms, 1,001 k-points) and 41 s (24 atoms, 91 k-points, cell with vacuum) on 16 vCPUs (AMD EPYC).", "r²SCAN+rVV10 relaxation in a fixed cell (32 atoms, 25 k-points, cell with vacuum, 5 steps): 1.7 min on 16 vCPUs (Intel Xeon).", "r²SCAN+rVV10 single point, 2 runs: 53 s (16 atoms, 560 k-points) and 2.9 min (32 atoms, 56 k-points, cell with vacuum) on 16 vCPUs (Intel Xeon).", "Together these used 3.4 vCPU-hours and 4 s of an H100.", "These runs were for 3 cuts of its faces together."]}}